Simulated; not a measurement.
{"formula": "NaCa3RhO6", "space_group": "R-3c", "property": "band gap", "method": {"name": "HSE06, without phonons or spin–orbit coupling", "program": "dft", "known_error": "In our one test on a magnet of a 4d or 5d metal HSE06's gap was about 2 eV wider than the measured one, and in 44 magnetic insulators of 3d metals it missed by 0.7 eV on average."}, "notes": ["Whether the gap is direct is judged in the zone of the magnetic cell, which is twice as large as the crystal's primitive cell and folds its bands.", "The remaining notes are on the crystal's structure and ground state.", "r²SCAN can choose the wrong magnetic order, or give one to a crystal that really has none."], "caution": "Some of these results are doubtful; see the notes after them.", "values": {"band_gap_eV": 1.38, "gap_type": "indirect", "least_direct_gap_eV": 1.42}, "structure": {"cell": {"a": 9.174, "c": 11.124}, "sites": [["Na", "6a", 0, 0, 0.25], ["Ca", "18e", 0.3586, 0, 0.25], ["Rh", "6b", 0, 0, 0], ["O", "36f", 0.0304, 0.1898, 0.3997]], "relaxed_in": "r²SCAN", "starting_structure": "a guess, made by putting other elements into another crystal's structure, and relaxing or resizing it with learned potentials"}, "ground_state": {"method": "r²SCAN", "program": "dft", "energy_above_hull_meV_per_atom": 0, "band_gap_eV": 0.21, "magnetic_order": "antiferromagnetic"}, "notes_on_the_results": {"notes": ["HSE06 can hold up moments and open a false gap in a compound of a 4d or 5d metal that is really a metal, as many ruthenates and molybdates are.", "The remaining notes are on the crystal's structure and ground state.", "In its magnetic order, a distortion strains the crystal by up to 1.0% and shifts atoms by up to 0.05 Å, which is averaged out in the structure that is given.", "The ground state leaves out spin–orbit coupling, which is strong on Rh, and can change or remove the moments, and with them the order and any gap."]}, "run_times": {"this_property": ["HSE06 single point with band energies (44 atoms, 16 k-points, bands at 9 k-points, spin-polarised): 2.5 min on 32 vCPUs (Intel Xeon)."]}}